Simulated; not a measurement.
{"material": "ScGa₃ on Si(111)", "family": "metallic compounds on silicon and germanium", "design": {"semiconductor": "Si", "face": "(111)", "contact": "ScGa3"}, "name": "ScGa₃ on Si(111)", "semiconductor": "Si", "semiconductor_face": "(111)", "contact": "ScGa3", "contact_structure": "relaxed from COD 1523115", "contact_space_group": "Pm-3m", "spin": "none, so any magnetic order is left out", "terminating_element": null, "segregated_element": null, "method": "Periodic cells of alternating semiconductor and contact, each with two interfaces and its own orientation of the contact, which takes the strain. The learned potential PET-MAD chose each cell's endings and arrangement. Our DFT code then relaxed all but the semiconductor's middle in r²SCAN (PAW, 480 eV). A barrier joins r²SCAN's Fermi level to the bulk's HSE06 band edges through the electrostatic potential in that middle, with spin–orbit coupling in the valence edge. It and the interface energy are means of the cell's two interfaces. The interface energy is against the bulk semiconductor and the strained contact, whose strain energy is the learned potential's, at the chemical potentials given, which are in the middle of any range that is left free, and against the pure element for any added atoms. That with no reservoir has each cell at the potentials that favour it least, of those that the two crystals allow. A relaxation has settled once its forces are under 0.12 eV/Å and the next step promises under 0.03 eV, or once they are under 0.35 eV/Å and two steps have gained under 0.03 eV.", "check_against_measurements": {"summary": "This method failed its comparison with measurements on such contacts. Against published barriers of 12 compound contacts on Si and Ge, half of them sputtered nitrides and most with one reading, it was 0.30 eV off (root mean square). The difference between two contacts was 0.36 eV off, which is worse than the 0.26 eV of predicting none, and had the right sign in only 7 of 18 pairs that differ by 0.2 eV or more. Three of the nitrides, including the worst miss, had an amorphous layer at the interface, which the calculation lacks, but it fails without them too. SiGe and interface energies are unchecked. So these values are this method's, and aren't known to be a real contact's.", "properties": {}}, "notes": ["every interface is clean and at 0 K; the search lets the outer 3 to 4 Å of each crystal mix, which for a reactive metal can take up most or all of the contact, as that may be only 11 Å thick", "the search is short and can miss the lowest arrangement, and the barriers have no image lowering or band bending", "the k-mesh is shifted to leave out the zone's centre, so states at a band's very edge aren't sampled; a negative barrier means that the Fermi level lies in the band, and its size is rough", "VASP supplied the band edges' small steps from the k-mesh to the true extrema, and the spin–orbit shift"], "electron_barrier_eV": 0.49, "hole_barrier_eV": 0.63, "hse06_band_gap_eV": 1.12, "interface_energy_J_per_m2": 0.74, "interface_energy_with_no_reservoir_J_per_m2": 1.01, "values_are": "means over the cells", "cells_without_a_result": 0, "barrier_standard_error_eV": 0.08, "barrier_standard_error_is": "from the 0.14 eV by which such a contact's cells usually scatter", "chemical_potentials_against_the_elements_eV": {"Si": 0.0, "Sc": -1.04, "Ga": -0.35}, "cells": [{"contact_face": "(111)", "contact_strains_percent": [2.0, 2.0], "area_angstrom2": 89.7, "formula": "Ga53Sc21Si111", "electron_barrier_eV": 0.49, "hole_barrier_eV": 0.63, "interface_energy_J_per_m2": 0.75, "k_mesh": [4, 4, 1], "largest_force_eV_per_angstrom": 0.061, "relaxation_settled": true, "thickest_mixed_layer_angstrom": 0.1, "contact_atoms": 74, "contact_atoms_over_3.6_angstrom_from_the_semiconductors": 49, "structure_from_the_learned_potential": {"lattice_angstrom": [[-1.923, 9.993, 0.0], [-7.693, -6.662, 0.0], [1.363, 2.589, 39.487]], "species": ["Ga", "Ga", "Ga", "Ga", "Ga", "Ga", "Ga", "Sc", "Ga", "Sc", "Ga", "Sc", "Sc", "Ga", "Ga", "Ga", "Ga", "Sc", "Ga", "Ga", "Sc", "Ga", "Ga", "Sc", "Si", "Si", "Si", "Si", "Si", "Si", "Si", "Si", "Si", "Si", "Si", "Si", "Si", "Si", "Si", "Si", "Si", "Si", "Si", "Si", "Si", "Si", "Si", "Si", "Si", "Si", "Si", "Si", "Si", "Si", "Si", "Si", "Si", "Si", "Si", "Si", "Si", "Si", "Si", "Si", "Si", "Si", "Si", "Si", "Si", "Si", "Si", "Si", "Si", "Si", "Si", "Si", "Si", "Si", "Si", "Si", "Si", "Si", "Si", "Si", "Si", "Si", "Si", "Si", "Si", "Si", "Si", "Si", "Si", "Si", "Si", "Si", "Si", "Si", "Si", "Si", "Si", "Si", "Si", "Si", "Si", "Si", "Si", "Si", "Si", "Si", "Si", "Si", "Si", "Si", "Si", "Si", "Si", "Si", "Si", "Si", "Si", "Si", "Si", "Si", "Si", "Si", "Si", "Si", "Si", "Si", "Si", "Si", "Ga", "Si", "Si", "Si", "Sc", "Sc", "Ga", "Ga", "Ga", "Ga", "Ga", "Ga", "Sc", "Sc", "Ga", "Sc", "Ga", "Sc", "Ga", "Sc", "Sc", "Ga", "Ga", "Ga", "Ga", "Ga", "Ga", "Ga", "Ga", "Ga", "Ga", "Ga", "Ga", "Ga", "Ga", "Sc", "Sc", "Sc", "Ga", "Ga", "Ga", "Ga", "Ga", "Ga", "Ga", "Ga", "Ga", "Sc", "Sc", "Sc", "Ga", "Ga", "Ga"], "cartesian_positions_angstrom": [[-3.401, 0.441, -16.265], [-3.425, 8.161, -16.224], [-0.501, 1.018, -16.19], [-4.45, 5.399, -16.188], [-6.354, -0.156, -16.145], [-1.52, 5.966, -16.136], [-5.355, 2.635, -16.107], [-8.242, 2.106, -16.28], [-7.279, 4.949, -16.022], [-4.352, -2.301, -16.181], [-7.189, -2.956, -15.968], [-2.482, 3.205, -16.045], [-1.838, -0.136, -14.003], [-1.898, 7.744, -13.939], [-4.793, -0.597, -13.836], [-8.484, 3.8, -13.832], [-6.764, 1.562, -13.835], [-7.714, -1.088, -13.758], [-0.773, 2.622, -13.795], [-4.668, 7.06, -13.757], [-5.558, 4.173, -13.751], [-3.766, 1.949, -13.769], [-2.794, 5.044, -13.758], [-5.66, -3.426, -13.322], [-7.584, 2.29, -11.517], [-5.762, -1.128, -11.489], [-1.948, -1.165, -11.475], [-1.936, 5.529, -11.442], [-7.732, -4.43, -11.439], [-5.739, 5.627, -11.394], [-3.842, 2.254, -11.362], [-7.674, 0.04, -10.71], [-9.609, 3.302, -10.714], [-3.844, -0.003, -10.618], [-5.743, 3.394, -10.568], [-5.785, -3.327, -10.559], [-1.915, 3.349, -10.544], [-3.81, 6.679, -10.554], [-7.686, -0.004, -8.307], [-9.606, 3.323, -8.313], [-3.854, -0.001, -8.256], [-5.763, 3.35, -8.221], [-1.919, 3.321, -8.205], [-3.823, 6.667, -8.214], [-5.771, -3.332, -8.213], [-5.774, 1.11, -7.475], [-1.897, 7.781, -7.473], [-1.913, 1.088, -7.47], [-7.704, 4.43, -7.464], [-7.694, -2.208, -7.461], [-3.835, -2.215, -7.461], [-3.837, 4.446, -7.445], [-7.693, -2.221, -5.104], [-1.923, 7.773, -5.104], [-5.77, 1.11, -5.104], [-7.693, 4.442, -5.104], [-1.923, 1.11, -5.104], [-3.846, 4.442, -5.104], [-3.846, -2.221, -5.104], [-5.77, -1.11, -4.318], [-7.693, 2.221, -4.318], [-3.846, 2.221, -4.318], [-5.77, 5.552, -4.318], [-7.693, -4.442, -4.318], [-1.923, 5.552, -4.318], [-1.923, -1.11, -4.318], [-5.77, -1.11, -1.963], [-7.693, 2.221, -1.963], [-3.846, 2.221, -1.963], [-5.77, 5.552, -1.963], [-7.693, -4.442, -1.963], [-1.923, 5.552, -1.963], [-1.923, -1.11, -1.963], [-3.846, 0.0, -1.178], [-5.77, 3.331, -1.178], [-1.923, 3.331, -1.178], [-3.846, 6.662, -1.178], [-5.77, -3.331, -1.178], [-7.693, 0.0, -1.178], [-1.923, 9.993, -1.178], [-3.846, 0.0, 1.178], [-5.77, 3.331, 1.178], [-1.923, 3.331, 1.178], [-3.846, 6.662, 1.178], [-5.77, -3.331, 1.178], [-7.693, 0.0, 1.178], [-1.923, 9.993, 1.178], [-1.923, 1.11, 1.963], [-3.846, 4.442, 1.963], [-7.693, -2.221, 1.963], [-1.923, 7.773, 1.963], [-3.846, -2.221, 1.963], [-5.77, 1.11, 1.963], [-7.693, 4.442, 1.963], [-1.923, 1.11, 4.318], [-3.846, 4.442, 4.318], [-7.693, -2.221, 4.318], [-1.923, 7.773, 4.318], [-3.846, -2.221, 4.318], [-5.77, 1.11, 4.318], [-7.693, 4.442, 4.318], [-7.693, -4.442, 5.104], [-1.923, 5.552, 5.104], [-5.77, -1.11, 5.104], [-7.693, 2.221, 5.104], [-1.923, -1.11, 5.104], [-3.846, 2.221, 5.104], [-5.77, 5.552, 5.104], [-5.791, -1.133, 7.452], [-1.929, -1.132, 7.457], [-7.687, 2.223, 7.457], [-3.853, 2.247, 7.46], [-1.945, 5.548, 7.468], [-7.681, -4.444, 7.479], [-5.787, 5.563, 7.479], [-3.87, 0.002, 8.139], [-9.616, 3.31, 8.228], [-7.705, -0.002, 8.225], [-1.909, 3.331, 8.262], [-5.784, 3.35, 8.266], [-3.862, 6.647, 8.289], [-5.772, -3.326, 8.321], [-3.892, 0.018, 10.447], [-1.946, 9.884, 10.584], [-7.684, 0.011, 10.576], [-1.866, 3.322, 10.633], [-5.785, 3.348, 10.64], [-3.812, 6.59, 10.662], [-5.801, -3.381, 10.728], [-1.955, 1.052, 11.237], [-5.743, 1.112, 11.378], [-7.798, 4.373, 11.462], [-3.814, -2.123, 11.445], [-3.782, 4.361, 11.459], [-7.679, -2.178, 11.516], [-1.918, 7.704, 11.513], [-5.635, 5.557, 12.953], [-7.693, 0.26, 13.385], [-2.675, 0.536, 13.421], [-6.286, -4.839, 13.848], [-0.806, 4.344, 13.894], [-5.086, 0.867, 13.814], [-2.818, 6.313, 13.934], [-2.786, -1.908, 13.964], [-1.984, 9.277, 13.95], [-5.623, -2.057, 13.99], [-6.623, 2.962, 14.04], [-3.575, 3.392, 14.128], [-1.041, 1.964, 14.562], [-2.971, 0.284, 16.244], [-7.85, 1.827, 16.15], [-6.866, 4.731, 16.388], [-1.13, 5.774, 16.383], [-4.085, 5.312, 16.174], [-5.973, -0.224, 16.178], [-4.003, -2.48, 16.282], [-3.007, 7.976, 16.329], [-5.037, 2.459, 16.372], [-6.805, -3.008, 16.391], [-7.719, -6.079, 16.532], [-2.297, 3.132, 16.602], [-3.382, 1.858, 18.712], [-5.268, -3.639, 18.706], [-1.44, 7.465, 18.657], [-1.458, -0.328, 18.684], [-5.256, 4.106, 18.652], [-7.182, -1.416, 18.672], [-6.273, 1.316, 18.68], [-0.453, 2.471, 18.652], [-4.334, 6.896, 18.64], [-4.297, -0.847, 18.62], [-8.115, 3.56, 18.71], [-2.388, 4.743, 18.754], [-6.548, 2.998, 20.979], [-0.788, 4.182, 20.976], [-2.73, -1.421, 21.003], [-4.654, 0.796, 21.037], [-6.584, -4.746, 20.964], [-2.719, 6.364, 21.022], [-1.746, 9.098, 20.99], [-3.712, 3.586, 21.024], [-5.58, -1.95, 21.008], [-7.493, 0.247, 21.078], [-1.758, 1.349, 20.938], [-5.571, 5.846, 20.996]]}, "structure_relaxed_in_r2scan": {"lattice_angstrom": [[-1.923, 9.993, 0.0], [-7.693, -6.662, 0.0], [1.387, 2.546, 39.478]], "species": ["Ga", "Ga", "Ga", "Ga", "Ga", "Ga", "Ga", "Sc", "Ga", "Sc", "Ga", "Sc", "Sc", "Ga", "Ga", "Ga", "Ga", "Sc", "Ga", "Ga", "Sc", "Ga", "Ga", "Sc", "Si", "Si", "Si", "Si", "Si", "Si", "Si", "Si", "Si", "Si", "Si", "Si", "Si", "Si", "Si", "Si", "Si", "Si", "Si", "Si", "Si", "Si", "Si", "Si", "Si", "Si", "Si", "Si", "Si", "Si", "Si", "Si", "Si", "Si", "Si", "Si", "Si", "Si", "Si", "Si", "Si", "Si", "Si", "Si", "Si", "Si", "Si", "Si", "Si", "Si", "Si", "Si", "Si", "Si", "Si", "Si", "Si", "Si", "Si", "Si", "Si", "Si", "Si", "Si", "Si", "Si", "Si", "Si", "Si", "Si", "Si", "Si", "Si", "Si", "Si", "Si", "Si", "Si", "Si", "Si", "Si", "Si", "Si", "Si", "Si", "Si", "Si", "Si", "Si", "Si", "Si", "Si", "Si", "Si", "Si", "Si", "Si", "Si", "Si", "Si", "Si", "Si", "Si", "Si", "Si", "Si", "Si", "Si", "Ga", "Si", "Si", "Si", "Sc", "Sc", "Ga", "Ga", "Ga", "Ga", "Ga", "Ga", "Sc", "Sc", "Ga", "Sc", "Ga", "Sc", "Ga", "Sc", "Sc", "Ga", "Ga", "Ga", "Ga", "Ga", "Ga", "Ga", "Ga", "Ga", "Ga", "Ga", "Ga", "Ga", "Ga", "Sc", "Sc", "Sc", "Ga", "Ga", "Ga", "Ga", "Ga", "Ga", "Ga", "Ga", "Ga", "Sc", "Sc", "Sc", "Ga", "Ga", "Ga"], "cartesian_positions_angstrom": [[-3.377, 0.461, -16.233], [-3.4, 8.228, -16.193], [-0.467, 1.049, -16.184], [-4.467, 5.436, -16.204], [-6.378, -0.134, -16.146], [-1.503, 5.99, -16.123], [-5.382, 2.687, -16.139], [-8.243, 2.141, -16.297], [-7.291, 4.997, -16.047], [-4.332, -2.259, -16.181], [-7.192, -2.935, -15.974], [-2.485, 3.234, -16.097], [-1.807, -0.086, -13.989], [-1.826, 7.825, -13.876], [-4.81, -0.542, -13.865], [-8.457, 3.83, -13.872], [-6.724, 1.605, -13.844], [-7.717, -1.043, -13.763], [-0.779, 2.687, -13.822], [-4.656, 7.112, -13.811], [-5.56, 4.247, -13.827], [-3.778, 2.001, -13.794], [-2.793, 5.045, -13.793], [-5.654, -3.405, -13.34], [-7.615, 2.207, -11.49], [-5.772, -1.133, -11.482], [-1.947, -1.177, -11.477], [-1.944, 5.518, -11.444], [-7.732, -4.45, -11.468], [-5.769, 5.577, -11.4], [-3.838, 2.233, -11.365], [-7.688, -0.004, -10.64], [-9.6, 3.286, -10.699], [-3.839, -0.022, -10.613], [-5.766, 3.344, -10.572], [-5.789, -3.34, -10.558], [-1.912, 3.33, -10.553], [-3.836, 6.652, -10.573], [-7.692, -0.026, -8.266], [-9.613, 3.315, -8.305], [-3.856, -0.01, -8.253], [-5.765, 3.328, -8.222], [-1.927, 3.309, -8.212], [-3.83, 6.654, -8.228], [-5.778, -3.344, -8.209], [-5.774, 1.096, -7.465], [-1.908, 7.771, -7.469], [-1.917, 1.08, -7.466], [-7.704, 4.418, -7.464], [-7.703, -2.23, -7.452], [-3.838, -2.226, -7.463], [-3.842, 4.436, -7.447], [-7.693, -2.221, -5.104], [-1.923, 7.773, -5.104], [-5.77, 1.11, -5.104], [-7.693, 4.442, -5.104], [-1.923, 1.11, -5.104], [-3.846, 4.442, -5.104], [-3.846, -2.221, -5.104], [-5.77, -1.11, -4.318], [-7.693, 2.221, -4.318], [-3.846, 2.221, -4.318], [-5.77, 5.552, -4.318], [-7.693, -4.442, -4.318], [-1.923, 5.552, -4.318], [-1.923, -1.11, -4.318], [-5.77, -1.11, -1.963], [-7.693, 2.221, -1.963], [-3.846, 2.221, -1.963], [-5.77, 5.552, -1.963], [-7.693, -4.442, -1.963], [-1.923, 5.552, -1.963], [-1.923, -1.11, -1.963], [-3.846, 0.0, -1.178], [-5.77, 3.331, -1.178], [-1.923, 3.331, -1.178], [-3.846, 6.662, -1.178], [-5.77, -3.331, -1.178], [-7.693, 0.0, -1.178], [-1.923, 9.993, -1.178], [-3.846, 0.0, 1.178], [-5.77, 3.331, 1.178], [-1.923, 3.331, 1.178], [-3.846, 6.662, 1.178], [-5.77, -3.331, 1.178], [-7.693, 0.0, 1.178], [-1.923, 9.993, 1.178], [-1.923, 1.11, 1.963], [-3.846, 4.442, 1.963], [-7.693, -2.221, 1.963], [-1.923, 7.773, 1.963], [-3.846, -2.221, 1.963], [-5.77, 1.11, 1.963], [-7.693, 4.442, 1.963], [-1.923, 1.11, 4.318], [-3.846, 4.442, 4.318], [-7.693, -2.221, 4.318], [-1.923, 7.773, 4.318], [-3.846, -2.221, 4.318], [-5.77, 1.11, 4.318], [-7.693, 4.442, 4.318], [-7.693, -4.442, 5.104], [-1.923, 5.552, 5.104], [-5.77, -1.11, 5.104], [-7.693, 2.221, 5.104], [-1.923, -1.11, 5.104], [-3.846, 2.221, 5.104], [-5.77, 5.552, 5.104], [-5.792, -1.124, 7.449], [-1.93, -1.131, 7.46], [-7.691, 2.227, 7.453], [-3.855, 2.248, 7.457], [-1.949, 5.549, 7.466], [-7.68, -4.433, 7.476], [-5.783, 5.568, 7.473], [-3.868, 0.006, 8.145], [-9.618, 3.32, 8.22], [-7.711, 0.002, 8.217], [-1.913, 3.333, 8.26], [-5.788, 3.353, 8.253], [-3.861, 6.648, 8.302], [-5.764, -3.316, 8.311], [-3.894, 0.033, 10.454], [-1.946, 9.882, 10.571], [-7.681, 0.006, 10.568], [-1.861, 3.328, 10.631], [-5.799, 3.338, 10.615], [-3.803, 6.58, 10.678], [-5.796, -3.37, 10.711], [-1.942, 1.06, 11.234], [-5.757, 1.116, 11.378], [-7.797, 4.387, 11.442], [-3.808, -2.11, 11.465], [-3.796, 4.331, 11.466], [-7.671, -2.175, 11.517], [-1.911, 7.713, 11.527], [-5.65, 5.548, 12.9], [-7.697, 0.264, 13.4], [-2.702, 0.515, 13.416], [-6.288, -4.85, 13.85], [-0.84, 4.354, 13.906], [-5.098, 0.86, 13.836], [-2.856, 6.28, 13.99], [-2.798, -1.909, 13.971], [-2.002, 9.271, 13.963], [-5.643, -2.069, 14.045], [-6.649, 2.966, 14.003], [-3.591, 3.386, 14.159], [-1.057, 1.954, 14.467], [-2.954, 0.299, 16.275], [-7.824, 1.846, 16.177], [-6.863, 4.723, 16.378], [-1.127, 5.784, 16.4], [-4.058, 5.243, 16.265], [-5.959, -0.22, 16.186], [-4.001, -2.496, 16.273], [-2.993, 7.98, 16.35], [-5.025, 2.462, 16.374], [-6.797, -3.021, 16.423], [-7.73, -6.05, 16.52], [-2.242, 3.113, 16.57], [-3.357, 1.853, 18.724], [-5.258, -3.665, 18.717], [-1.42, 7.473, 18.668], [-1.419, -0.322, 18.709], [-5.244, 4.118, 18.657], [-7.176, -1.406, 18.665], [-6.243, 1.322, 18.69], [-0.435, 2.48, 18.656], [-4.35, 6.936, 18.638], [-4.31, -0.836, 18.604], [-8.106, 3.532, 18.692], [-2.415, 4.719, 18.732], [-6.541, 3.034, 20.941], [-0.788, 4.17, 20.972], [-2.714, -1.409, 20.997], [-4.637, 0.795, 21.041], [-6.562, -4.732, 20.961], [-2.725, 6.37, 20.995], [-1.7, 9.099, 21.024], [-3.701, 3.582, 21.058], [-5.566, -1.943, 20.974], [-7.482, 0.238, 21.064], [-1.731, 1.356, 20.952], [-5.583, 5.851, 20.985]]}}, {"contact_face": "(111)", "contact_strains_percent": [2.0, 2.0], "area_angstrom2": 89.7, "formula": "Ga50Sc20Si113", "electron_barrier_eV": 0.45, "hole_barrier_eV": 0.67, "interface_energy_J_per_m2": 0.74, "rough_electron_barriers_at_the_semiconductors_upper_and_lower_faces_from_the_field_in_its_middle_eV": [0.39, 0.5], "k_mesh": [4, 4, 1], "largest_force_eV_per_angstrom": 0.063, "relaxation_settled": true, "thickest_mixed_layer_angstrom": 0.5, "contact_atoms": 70, "contact_atoms_over_3.6_angstrom_from_the_semiconductors": 45, "structure_from_the_learned_potential": {"lattice_angstrom": [[-1.923, 9.993, 0.0], [-7.693, -6.662, 0.0], [-0.814, -1.116, 39.198]], "species": ["Ga", "Ga", "Ga", "Ga", "Ga", "Ga", "Sc", "Ga", "Ga", "Ga", "Sc", "Sc", "Ga", "Sc", "Ga", "Sc", "Ga", "Ga", "Ga", "Sc", "Ga", "Ga", "Si", "Sc", "Si", "Si", "Si", "Si", "Si", "Si", "Si", "Si", "Si", "Si", "Si", "Si", "Si", "Si", "Si", "Si", "Si", "Si", "Si", "Si", "Si", "Si", "Si", "Si", "Si", "Si", "Si", "Si", "Si", "Si", "Si", "Si", "Si", "Si", "Si", "Si", "Si", "Si", "Si", "Si", "Si", "Si", "Si", "Si", "Si", "Si", "Si", "Si", "Si", "Si", "Si", "Si", "Si", "Si", "Si", "Si", "Si", "Si", "Si", "Si", "Si", "Si", "Si", "Si", "Si", "Si", "Si", "Si", "Si", "Si", "Si", "Si", "Si", "Si", "Si", "Si", "Si", "Si", "Si", "Si", "Si", "Si", "Si", "Si", "Si", "Si", "Si", "Si", "Si", "Si", "Si", "Si", "Si", "Si", "Si", "Si", "Si", "Si", "Si", "Si", "Si", "Si", "Si", "Si", "Si", "Si", "Si", "Si", "Si", "Si", "Si", "Si", "Sc", "Sc", "Sc", "Ga", "Ga", "Ga", "Ga", "Ga", "Ga", "Ga", "Sc", "Sc", "Sc", "Sc", "Ga", "Ga", "Ga", "Ga", "Ga", "Ga", "Ga", "Ga", "Ga", "Ga", "Ga", "Ga", "Sc", "Sc", "Sc", "Ga", "Ga", "Ga", "Ga", "Ga", "Ga", "Ga", "Ga", "Ga", "Sc", "Sc", "Sc", "Ga", "Ga", "Ga", "Ga", "Ga", "Ga"], "cartesian_positions_angstrom": [[-7.177, 4.242, -16.27], [-5.266, 2.041, -16.259], [-2.411, 2.596, -16.197], [-3.326, 7.626, -16.194], [-3.358, -0.205, -16.241], [-4.326, -2.921, -16.129], [-6.244, -0.736, -16.283], [-7.253, -3.499, -16.064], [-8.153, 1.408, -16.051], [-1.387, 5.39, -15.997], [-0.454, 0.389, -16.125], [-4.333, 4.824, -15.935], [-4.98, 0.413, -13.959], [-6.772, 2.796, -13.954], [-2.273, 0.815, -13.909], [-2.962, -1.897, -13.88], [-1.959, 8.647, -13.789], [-2.816, 6.057, -13.811], [-5.991, -2.3, -13.777], [-1.297, 3.544, -13.714], [-6.199, 5.566, -13.778], [-6.896, -5.116, -13.767], [-3.97, 2.815, -13.77], [-7.686, -0.119, -13.316], [-1.867, -1.055, -11.495], [-7.718, 2.156, -11.45], [-1.907, 5.517, -11.45], [-5.729, -1.143, -11.464], [-7.622, -4.46, -11.442], [-5.791, 5.565, -11.386], [-3.854, 2.326, -11.425], [-3.834, 6.687, -10.665], [-3.818, 0.045, -10.694], [-9.591, 3.323, -10.6], [-1.879, 3.313, -10.614], [-5.808, 3.336, -10.604], [-7.664, -0.038, -10.564], [-5.76, -3.322, -10.543], [-3.839, 6.667, -8.284], [-3.841, 0.015, -8.301], [-1.922, 9.996, -8.246], [-1.902, 3.331, -8.246], [-5.78, 3.334, -8.246], [-7.685, -0.008, -8.217], [-5.756, -3.326, -8.208], [-3.843, 4.446, -7.479], [-3.828, -2.203, -7.471], [-1.925, 1.108, -7.467], [-1.928, 7.775, -7.466], [-5.754, 1.115, -7.467], [-7.694, 4.441, -7.45], [-7.682, -2.228, -7.446], [-7.693, -2.221, -5.104], [-1.923, 7.773, -5.104], [-5.77, 1.11, -5.104], [-7.693, 4.442, -5.104], [-1.923, 1.11, -5.104], [-3.846, 4.442, -5.104], [-3.846, -2.221, -5.104], [-5.77, -1.11, -4.318], [-7.693, 2.221, -4.318], [-3.846, 2.221, -4.318], [-5.77, 5.552, -4.318], [-7.693, -4.442, -4.318], [-1.923, 5.552, -4.318], [-1.923, -1.11, -4.318], [-5.77, -1.11, -1.963], [-7.693, 2.221, -1.963], [-3.846, 2.221, -1.963], [-5.77, 5.552, -1.963], [-7.693, -4.442, -1.963], [-1.923, 5.552, -1.963], [-1.923, -1.11, -1.963], [-3.846, 0.0, -1.178], [-5.77, 3.331, -1.178], [-1.923, 3.331, -1.178], [-3.846, 6.662, -1.178], [-5.77, -3.331, -1.178], [-7.693, 0.0, -1.178], [-1.923, 9.993, -1.178], [-3.846, 0.0, 1.178], [-5.77, 3.331, 1.178], [-1.923, 3.331, 1.178], [-3.846, 6.662, 1.178], [-5.77, -3.331, 1.178], [-7.693, 0.0, 1.178], [-1.923, 9.993, 1.178], [-1.923, 1.11, 1.963], [-3.846, 4.442, 1.963], [-7.693, -2.221, 1.963], [-1.923, 7.773, 1.963], [-3.846, -2.221, 1.963], [-5.77, 1.11, 1.963], [-7.693, 4.442, 1.963], [-1.923, 1.11, 4.318], [-3.846, 4.442, 4.318], [-7.693, -2.221, 4.318], [-1.923, 7.773, 4.318], [-3.846, -2.221, 4.318], [-5.77, 1.11, 4.318], [-7.693, 4.442, 4.318], [-7.693, -4.442, 5.104], [-1.923, 5.552, 5.104], [-5.77, -1.11, 5.104], [-7.693, 2.221, 5.104], [-1.923, -1.11, 5.104], [-3.846, 2.221, 5.104], [-5.77, 5.552, 5.104], [-3.858, 2.211, 7.448], [-7.675, -4.454, 7.456], [-5.796, -1.104, 7.456], [-5.776, 5.569, 7.461], [-1.934, 5.56, 7.464], [-7.699, 2.212, 7.47], [-1.938, -1.115, 7.484], [-1.921, 3.317, 8.163], [-5.765, 3.348, 8.212], [-5.767, -3.31, 8.25], [-1.929, 9.982, 8.252], [-3.881, -0.004, 8.26], [-7.708, -0.007, 8.278], [-3.86, 6.655, 8.291], [-1.883, 3.268, 10.481], [-5.759, 3.346, 10.562], [-5.803, -3.31, 10.621], [-1.936, 9.966, 10.613], [-3.933, 0.053, 10.642], [-7.722, -0.031, 10.646], [-3.879, 6.697, 10.699], [-7.689, 4.443, 11.347], [-3.742, 4.36, 11.357], [-1.952, 1.087, 11.383], [-7.771, -2.264, 11.456], [-1.908, 7.773, 11.479], [-5.881, 1.178, 11.494], [-3.922, -2.129, 11.553], [-5.641, 5.377, 12.963], [-4.307, 0.334, 13.654], [-2.5, 5.936, 13.65], [-6.464, 2.448, 13.717], [-3.58, 3.232, 13.731], [-1.605, 1.227, 13.763], [-8.266, -2.929, 13.789], [-9.183, 1.955, 13.801], [-5.558, -2.473, 13.827], [-2.582, -2.01, 13.83], [-6.5, -5.299, 13.965], [-1.302, -0.647, 15.99], [-5.173, 3.698, 16.058], [-7.057, -1.799, 16.157], [-6.128, 0.939, 15.936], [-4.986, -4.026, 15.966], [-8.931, 0.41, 15.951], [-4.198, -1.259, 15.999], [-2.249, 4.339, 16.0], [-4.202, 6.432, 15.978], [-3.206, 1.539, 16.037], [-7.988, -4.561, 16.183], [-8.036, 3.199, 16.243], [-5.758, -0.713, 18.391], [-3.892, 4.83, 18.4], [-7.724, -6.288, 18.451], [-1.966, 2.657, 18.376], [-7.694, 1.459, 18.372], [-3.838, -2.916, 18.373], [-8.686, -1.265, 18.401], [-6.726, 4.288, 18.436], [-2.859, -0.154, 18.358], [-6.708, -3.523, 18.406], [-4.826, 2.046, 18.352], [-2.886, 7.581, 18.294], [-8.358, -2.941, 20.682], [-6.374, 2.668, 20.694], [-2.533, -1.823, 20.701], [-4.478, 0.4, 20.655], [-2.558, 5.934, 20.72], [-6.425, -5.116, 20.774], [-3.545, 3.189, 20.783], [-9.331, 2.065, 20.676], [-5.44, -2.376, 20.667], [-1.609, 0.973, 20.733], [-7.402, -0.103, 20.719], [-5.427, 5.378, 20.752]]}, "structure_relaxed_in_r2scan": {"lattice_angstrom": [[-1.923, 9.993, 0.0], [-7.693, -6.662, 0.0], [-0.785, -1.117, 39.173]], "species": ["Ga", "Ga", "Ga", "Ga", "Ga", "Ga", "Sc", "Ga", "Ga", "Ga", "Sc", "Sc", "Ga", "Sc", "Ga", "Sc", "Ga", "Ga", "Ga", "Sc", "Ga", "Ga", "Si", "Sc", "Si", "Si", "Si", "Si", "Si", "Si", "Si", "Si", "Si", "Si", "Si", "Si", "Si", "Si", "Si", "Si", "Si", "Si", "Si", "Si", "Si", "Si", "Si", "Si", "Si", "Si", "Si", "Si", "Si", "Si", "Si", "Si", "Si", "Si", "Si", "Si", "Si", "Si", "Si", "Si", "Si", "Si", "Si", "Si", "Si", "Si", "Si", "Si", "Si", "Si", "Si", "Si", "Si", "Si", "Si", "Si", "Si", "Si", "Si", "Si", "Si", "Si", "Si", "Si", "Si", "Si", "Si", "Si", "Si", "Si", "Si", "Si", "Si", "Si", "Si", "Si", "Si", "Si", "Si", "Si", "Si", "Si", "Si", "Si", "Si", "Si", "Si", "Si", "Si", "Si", "Si", "Si", "Si", "Si", "Si", "Si", "Si", "Si", "Si", "Si", "Si", "Si", "Si", "Si", "Si", "Si", "Si", "Si", "Si", "Si", "Si", "Si", "Sc", "Sc", "Sc", "Ga", "Ga", "Ga", "Ga", "Ga", "Ga", "Ga", "Sc", "Sc", "Sc", "Sc", "Ga", "Ga", "Ga", "Ga", "Ga", "Ga", "Ga", "Ga", "Ga", "Ga", "Ga", "Ga", "Sc", "Sc", "Sc", "Ga", "Ga", "Ga", "Ga", "Ga", "Ga", "Ga", "Ga", "Ga", "Sc", "Sc", "Sc", "Ga", "Ga", "Ga", "Ga", "Ga", "Ga"], "cartesian_positions_angstrom": [[-7.221, 4.229, -16.278], [-5.289, 2.032, -16.254], [-2.435, 2.602, -16.19], [-3.332, 7.612, -16.19], [-3.367, -0.229, -16.247], [-4.323, -2.948, -16.129], [-6.239, -0.724, -16.262], [-7.268, -3.493, -16.043], [-8.185, 1.398, -16.034], [-1.395, 5.384, -15.974], [-0.475, 0.378, -16.11], [-4.363, 4.837, -15.957], [-5.004, 0.446, -13.93], [-6.809, 2.792, -13.987], [-2.309, 0.848, -13.92], [-3.002, -1.883, -13.901], [-2.001, 8.649, -13.782], [-2.864, 6.037, -13.811], [-6.006, -2.305, -13.798], [-1.348, 3.505, -13.699], [-6.201, 5.552, -13.765], [-6.87, -5.114, -13.749], [-4.026, 2.883, -13.811], [-7.704, -0.122, -13.336], [-1.851, -1.07, -11.5], [-7.698, 2.161, -11.458], [-1.909, 5.525, -11.447], [-5.727, -1.151, -11.482], [-7.607, -4.462, -11.43], [-5.771, 5.582, -11.371], [-3.828, 2.323, -11.455], [-3.816, 6.689, -10.63], [-3.81, 0.039, -10.71], [-9.574, 3.317, -10.593], [-1.868, 3.311, -10.606], [-5.778, 3.34, -10.606], [-7.65, -0.035, -10.559], [-5.747, -3.317, -10.532], [-3.837, 6.668, -8.262], [-3.837, 0.017, -8.312], [-1.919, 9.994, -8.242], [-1.902, 3.331, -8.24], [-5.774, 3.329, -8.247], [-7.683, -0.01, -8.211], [-5.753, -3.332, -8.202], [-3.842, 4.444, -7.475], [-3.828, -2.2, -7.47], [-1.922, 1.106, -7.468], [-1.923, 7.774, -7.462], [-5.748, 1.11, -7.469], [-7.689, 4.436, -7.449], [-7.679, -2.23, -7.445], [-7.693, -2.221, -5.104], [-1.923, 7.773, -5.104], [-5.77, 1.11, -5.104], [-7.693, 4.442, -5.104], [-1.923, 1.11, -5.104], [-3.846, 4.442, -5.104], [-3.846, -2.221, -5.104], [-5.77, -1.11, -4.318], [-7.693, 2.221, -4.318], [-3.846, 2.221, -4.318], [-5.77, 5.552, -4.318], [-7.693, -4.442, -4.318], [-1.923, 5.552, -4.318], [-1.923, -1.11, -4.318], [-5.77, -1.11, -1.963], [-7.693, 2.221, -1.963], [-3.846, 2.221, -1.963], [-5.77, 5.552, -1.963], [-7.693, -4.442, -1.963], [-1.923, 5.552, -1.963], [-1.923, -1.11, -1.963], [-3.846, 0.0, -1.178], [-5.77, 3.331, -1.178], [-1.923, 3.331, -1.178], [-3.846, 6.662, -1.178], [-5.77, -3.331, -1.178], [-7.693, 0.0, -1.178], [-1.923, 9.993, -1.178], [-3.846, 0.0, 1.178], [-5.77, 3.331, 1.178], [-1.923, 3.331, 1.178], [-3.846, 6.662, 1.178], [-5.77, -3.331, 1.178], [-7.693, 0.0, 1.178], [-1.923, 9.993, 1.178], [-1.923, 1.11, 1.963], [-3.846, 4.442, 1.963], [-7.693, -2.221, 1.963], [-1.923, 7.773, 1.963], [-3.846, -2.221, 1.963], [-5.77, 1.11, 1.963], [-7.693, 4.442, 1.963], [-1.923, 1.11, 4.318], [-3.846, 4.442, 4.318], [-7.693, -2.221, 4.318], [-1.923, 7.773, 4.318], [-3.846, -2.221, 4.318], [-5.77, 1.11, 4.318], [-7.693, 4.442, 4.318], [-7.693, -4.442, 5.104], [-1.923, 5.552, 5.104], [-5.77, -1.11, 5.104], [-7.693, 2.221, 5.104], [-1.923, -1.11, 5.104], [-3.846, 2.221, 5.104], [-5.77, 5.552, 5.104], [-3.874, 2.215, 7.452], [-7.695, -4.45, 7.446], [-5.809, -1.095, 7.45], [-5.791, 5.577, 7.459], [-1.95, 5.569, 7.47], [-7.711, 2.219, 7.469], [-1.95, -1.114, 7.488], [-1.938, 3.322, 8.162], [-5.781, 3.357, 8.217], [-5.795, -3.301, 8.222], [-1.94, 9.99, 8.255], [-3.895, -0.003, 8.266], [-7.719, 0.003, 8.278], [-3.88, 6.658, 8.304], [-1.906, 3.288, 10.481], [-5.807, 3.37, 10.564], [-5.846, -3.264, 10.57], [-1.961, 10.005, 10.618], [-3.959, 0.056, 10.648], [-7.759, -0.001, 10.65], [-3.931, 6.715, 10.717], [-7.718, 4.518, 11.372], [-3.768, 4.37, 11.357], [-1.989, 1.11, 11.402], [-7.805, -2.233, 11.454], [-1.95, 7.805, 11.477], [-5.907, 1.207, 11.502], [-3.99, -2.14, 11.584], [-5.609, 5.35, 13.012], [-4.269, 0.283, 13.641], [-2.435, 5.935, 13.673], [-6.443, 2.405, 13.734], [-3.53, 3.227, 13.752], [-1.553, 1.193, 13.784], [-8.271, -2.99, 13.781], [-9.177, 1.963, 13.807], [-5.5, -2.495, 13.791], [-2.476, -2.001, 13.822], [-6.466, -5.324, 14.03], [-1.238, -0.649, 16.041], [-5.165, 3.677, 16.045], [-7.002, -1.836, 16.134], [-6.085, 0.89, 15.929], [-4.969, -4.037, 15.968], [-8.899, 0.394, 15.966], [-4.145, -1.304, 15.999], [-2.22, 4.339, 16.015], [-4.188, 6.424, 15.949], [-3.197, 1.499, 16.026], [-7.932, -4.57, 16.233], [-8.01, 3.208, 16.286], [-5.752, -0.74, 18.379], [-3.889, 4.82, 18.373], [-7.699, -6.3, 18.472], [-1.929, 2.65, 18.389], [-7.665, 1.455, 18.38], [-3.81, -2.919, 18.36], [-8.651, -1.266, 18.372], [-6.717, 4.286, 18.436], [-2.83, -0.165, 18.363], [-6.669, -3.539, 18.412], [-4.802, 2.029, 18.327], [-2.865, 7.557, 18.286], [-8.329, -2.946, 20.684], [-6.365, 2.66, 20.666], [-2.505, -1.818, 20.686], [-4.472, 0.401, 20.65], [-2.53, 5.919, 20.705], [-6.422, -5.128, 20.772], [-3.534, 3.184, 20.762], [-9.295, 2.05, 20.688], [-5.412, -2.377, 20.659], [-1.595, 0.961, 20.72], [-7.377, -0.127, 20.707], [-5.415, 5.385, 20.729]]}}, {"contact_face": "(111)", "contact_strains_percent": [0.2, 0.2], "area_angstrom2": 115.3, "formula": "Ga71Sc26Si143", "electron_barrier_eV": 0.53, "hole_barrier_eV": 0.59, "interface_energy_J_per_m2": 0.74, "k_mesh": [4, 4, 1], "largest_force_eV_per_angstrom": 0.079, "relaxation_settled": true, "thickest_mixed_layer_angstrom": 0.0, "contact_atoms": 97, "contact_atoms_over_3.6_angstrom_from_the_semiconductors": 64, "structure_from_the_learned_potential": {"lattice_angstrom": [[11.539, 0.0, 0.0], [-5.77, 9.993, 0.0], [-3.463, -1.977, 39.5]], "species": ["Ga", "Ga", "Ga", "Ga", "Ga", "Ga", "Sc", "Ga", "Ga", "Ga", "Ga", "Ga", "Ga", "Sc", "Sc", "Sc", "Sc", "Ga", "Ga", "Ga", "Sc", "Sc", "Ga", "Ga", "Ga", "Ga", "Ga", "Ga", "Ga", "Ga", "Sc", "Sc", "Si", "Si", "Si", "Si", "Si", "Si", "Si", "Si", "Si", "Si", "Si", "Si", "Si", "Si", "Si", "Si", "Si", "Si", "Si", "Si", "Si", "Si", "Si", "Si", "Si", "Si", "Si", "Si", "Si", "Si", "Si", "Si", "Si", "Si", "Si", "Si", "Si", "Si", "Si", "Si", "Si", "Si", "Si", "Si", "Si", "Si", "Si", "Si", "Si", "Si", "Si", "Si", "Si", "Si", "Si", "Si", "Si", "Si", "Si", "Si", "Si", "Si", "Si", "Si", "Si", "Si", "Si", "Si", "Si", "Si", "Si", "Si", "Si", "Si", "Si", "Si", "Si", "Si", "Si", "Si", "Si", "Si", "Si", "Si", "Si", "Si", "Si", "Si", "Si", "Si", "Si", "Si", "Si", "Si", "Si", "Si", "Si", "Si", "Si", "Si", "Si", "Si", "Si", "Si", "Si", "Si", "Si", "Si", "Si", "Si", "Si", "Si", "Si", "Si", "Si", "Si", "Si", "Si", "Si", "Si", "Si", "Si", "Si", "Si", "Si", "Si", "Si", "Si", "Si", "Si", "Si", "Si", "Si", "Si", "Si", "Si", "Si", "Si", "Si", "Si", "Si", "Ga", "Si", "Si", "Sc", "Sc", "Ga", "Ga", "Ga", "Ga", "Ga", "Ga", "Ga", "Ga", "Ga", "Ga", "Ga", "Sc", "Sc", "Sc", "Sc", "Sc", "Sc", "Sc", "Ga", "Ga", "Ga", "Ga", "Ga", "Ga", "Ga", "Ga", "Ga", "Ga", "Ga", "Ga", "Ga", "Ga", "Ga", "Ga", "Sc", "Sc", "Sc", "Sc", "Ga", "Ga", "Ga", "Ga", "Ga", "Ga", "Ga", "Ga", "Ga", "Ga", "Ga", "Ga", "Sc", "Sc", "Sc", "Sc", "Ga", "Ga", "Ga", "Ga", "Ga", "Ga", "Ga", "Ga"], "cartesian_positions_angstrom": [[1.338, 9.342, -16.338], [-1.598, 9.335, -16.328], [-0.136, 6.854, -16.302], [8.528, 1.863, -16.244], [-1.596, 4.367, -16.191], [5.62, 6.801, -16.14], [-0.131, 1.852, -16.355], [4.184, 9.326, -16.169], [2.736, 1.877, -16.177], [-4.45, 9.323, -16.148], [1.324, 4.354, -16.121], [4.232, 4.269, -16.023], [6.977, 4.286, -16.036], [5.636, 1.768, -16.224], [2.745, 6.849, -16.157], [-3.032, 6.836, -16.115], [-0.123, 8.572, -14.095], [9.982, 0.984, -13.977], [1.245, 0.962, -13.877], [-0.164, 3.356, -13.865], [8.666, 3.509, -13.816], [5.628, 8.459, -13.792], [4.213, 5.802, -13.809], [7.233, 0.979, -13.84], [4.049, 0.983, -13.82], [6.984, 5.856, -13.794], [1.258, 6.072, -13.768], [-1.503, 6.058, -13.774], [2.727, 8.588, -13.747], [-2.98, 8.572, -13.736], [2.545, 3.474, -13.637], [5.656, 3.338, -13.293], [0.084, 2.32, -11.536], [7.659, 2.204, -11.475], [3.795, 8.877, -11.466], [5.793, 5.586, -11.469], [-0.002, 8.878, -11.416], [1.942, 5.569, -11.425], [3.876, 2.188, -11.417], [-3.805, 8.828, -11.421], [-1.911, 5.56, -11.411], [0.011, 0.033, -10.785], [-1.906, 3.321, -10.682], [3.862, 6.684, -10.612], [1.976, 3.357, -10.596], [1.897, 9.994, -10.586], [0.012, 6.663, -10.568], [-1.909, 9.969, -10.57], [7.713, 6.64, -10.563], [5.782, 3.351, -10.554], [5.772, 9.999, -8.346], [9.615, 3.318, -8.293], [3.859, 6.668, -8.248], [1.938, 10.004, -8.237], [1.939, 3.334, -8.237], [0.009, 6.654, -8.224], [-1.934, 9.994, -8.225], [7.695, 6.66, -8.216], [5.774, 3.342, -8.211], [9.635, 1.106, -7.476], [5.773, 7.793, -7.474], [1.912, 1.106, -7.473], [-0.004, 4.433, -7.47], [1.932, 7.776, -7.461], [5.771, 1.105, -7.461], [7.713, 4.438, -7.458], [-1.915, 7.77, -7.452], [3.849, 4.455, -7.453], [7.693, 4.442, -5.104], [5.77, 7.773, -5.104], [9.616, 1.11, -5.104], [0.0, 4.442, -5.104], [-1.923, 7.773, -5.104], [1.923, 1.11, -5.104], [3.846, 4.442, -5.104], [1.923, 7.773, -5.104], [5.77, 1.11, -5.104], [-1.923, 5.552, -4.318], [-3.846, 8.883, -4.318], [0.0, 2.221, -4.318], [1.923, 5.552, -4.318], [0.0, 8.883, -4.318], [3.846, 2.221, -4.318], [5.77, 5.552, -4.318], [3.846, 8.883, -4.318], [7.693, 2.221, -4.318], [-1.923, 5.552, -1.963], [-3.846, 8.883, -1.963], [0.0, 2.221, -1.963], [1.923, 5.552, -1.963], [0.0, 8.883, -1.963], [3.846, 2.221, -1.963], [5.77, 5.552, -1.963], [3.846, 8.883, -1.963], [7.693, 2.221, -1.963], [0.0, 6.662, -1.178], [-1.923, 9.993, -1.178], [1.923, 3.331, -1.178], [3.846, 6.662, -1.178], [1.923, 9.993, -1.178], [5.77, 3.331, -1.178], [-3.846, 6.662, -1.178], [0.0, 0.0, -1.178], [-1.923, 3.331, -1.178], [0.0, 6.662, 1.178], [-1.923, 9.993, 1.178], [1.923, 3.331, 1.178], [3.846, 6.662, 1.178], [1.923, 9.993, 1.178], [5.77, 3.331, 1.178], [-3.846, 6.662, 1.178], [5.77, 9.993, 1.178], [-1.923, 3.331, 1.178], [1.923, 7.773, 1.963], [5.77, 1.11, 1.963], [3.846, 4.442, 1.963], [5.77, 7.773, 1.963], [9.616, 1.11, 1.963], [7.693, 4.442, 1.963], [-1.923, 7.773, 1.963], [1.923, 1.11, 1.963], [0.0, 4.442, 1.963], [1.923, 7.773, 4.318], [5.77, 1.11, 4.318], [3.846, 4.442, 4.318], [5.77, 7.773, 4.318], [9.616, 1.11, 4.318], [7.693, 4.442, 4.318], [-1.923, 7.773, 4.318], [1.923, 1.11, 4.318], [0.0, 4.442, 4.318], [3.846, 8.883, 5.104], [7.693, 2.221, 5.104], [5.77, 5.552, 5.104], [-3.846, 8.883, 5.104], [0.0, 2.221, 5.104], [-1.923, 5.552, 5.104], [0.0, 8.883, 5.104], [3.846, 2.221, 5.104], [1.923, 5.552, 5.104], [3.863, 8.868, 7.453], [7.691, 2.236, 7.459], [-0.018, 8.87, 7.459], [3.844, 2.216, 7.459], [-3.854, 8.887, 7.465], [5.757, 5.547, 7.464], [-1.922, 5.545, 7.466], [-0.012, 2.228, 7.478], [1.904, 5.55, 7.477], [1.926, 9.987, 8.154], [-3.843, 6.654, 8.222], [1.927, 3.323, 8.259], [-1.932, 9.997, 8.258], [5.756, 3.328, 8.257], [3.83, 6.646, 8.254], [0.0, 0.01, 8.257], [-1.935, 3.342, 8.291], [-0.022, 6.659, 8.292], [1.942, 9.975, 10.47], [7.647, 6.676, 10.572], [1.981, 3.286, 10.632], [3.826, 6.659, 10.615], [5.754, 9.992, 10.62], [3.838, 0.049, 10.634], [5.717, 3.301, 10.632], [9.552, 3.336, 10.68], [-0.047, 6.703, 10.681], [1.906, 7.822, 11.374], [9.557, 1.084, 11.377], [5.85, 1.054, 11.385], [-2.008, 7.852, 11.411], [7.576, 4.456, 11.415], [5.752, 7.764, 11.447], [0.079, 4.386, 11.494], [3.831, 4.435, 11.515], [1.909, 1.109, 11.518], [-2.001, 5.592, 12.928], [2.126, 3.208, 13.667], [2.236, 8.112, 13.763], [9.459, 0.661, 13.767], [6.352, 0.771, 13.765], [3.562, 5.72, 13.819], [0.665, 0.712, 13.818], [3.563, 0.749, 13.846], [4.977, 3.192, 13.846], [6.644, 5.71, 13.869], [-3.54, 8.045, 13.872], [-0.743, 3.187, 13.91], [0.708, 5.7, 13.914], [-0.664, 8.262, 13.904], [7.892, 3.103, 13.918], [5.117, 8.148, 14.061], [2.146, 9.86, 16.069], [5.055, 4.877, 16.246], [-3.627, 9.832, 16.245], [-0.728, 4.852, 16.319], [2.152, 4.85, 16.163], [0.718, 2.366, 16.166], [7.98, 4.884, 16.13], [-2.158, 7.299, 16.131], [3.553, 2.385, 16.202], [9.372, 2.351, 16.221], [0.727, 7.355, 16.209], [-0.742, 9.875, 16.24], [6.464, 2.368, 16.258], [5.042, 9.843, 16.303], [3.61, 7.357, 16.303], [6.512, 7.339, 16.321], [2.162, 1.54, 18.583], [-0.711, 6.523, 18.592], [7.93, 1.519, 18.547], [5.053, 6.507, 18.613], [-0.709, 1.539, 18.589], [-3.575, 6.498, 18.563], [5.027, 1.53, 18.584], [2.153, 6.502, 18.59], [-2.162, 9.014, 18.574], [0.749, 4.005, 18.603], [3.582, 9.032, 18.574], [6.497, 4.018, 18.595], [-5.032, 9.018, 18.618], [-2.159, 4.011, 18.617], [0.742, 9.033, 18.547], [3.603, 4.021, 18.598], [-0.707, 3.178, 20.982], [-3.606, 8.189, 20.888], [5.046, 3.199, 20.958], [2.166, 8.166, 20.906], [7.943, 3.158, 20.955], [5.018, 8.197, 20.94], [2.168, 3.173, 20.988], [-0.69, 8.191, 20.899], [0.706, 0.708, 20.986], [-2.14, 5.674, 20.911], [6.485, 0.697, 20.886], [3.604, 5.67, 20.982], [9.391, 0.695, 20.895], [6.473, 5.676, 20.912], [3.609, 0.699, 20.951], [0.732, 5.666, 20.962]]}, "structure_relaxed_in_r2scan": {"lattice_angstrom": [[11.539, 0.0, 0.0], [-5.77, 9.993, 0.0], [-3.494, -1.986, 39.488]], "species": ["Ga", "Ga", "Ga", "Ga", "Ga", "Ga", "Sc", "Ga", "Ga", "Ga", "Ga", "Ga", "Ga", "Sc", "Sc", "Sc", "Sc", "Ga", "Ga", "Ga", "Sc", "Sc", "Ga", "Ga", "Ga", "Ga", "Ga", "Ga", "Ga", "Ga", "Sc", "Sc", "Si", "Si", "Si", "Si", "Si", "Si", "Si", "Si", "Si", "Si", "Si", "Si", "Si", "Si", "Si", "Si", "Si", "Si", "Si", "Si", "Si", "Si", "Si", "Si", "Si", "Si", "Si", "Si", "Si", "Si", "Si", "Si", "Si", "Si", "Si", "Si", "Si", "Si", "Si", "Si", "Si", "Si", "Si", "Si", "Si", "Si", "Si", "Si", "Si", "Si", "Si", "Si", "Si", "Si", "Si", "Si", "Si", "Si", "Si", "Si", "Si", "Si", "Si", "Si", "Si", "Si", "Si", "Si", "Si", "Si", "Si", "Si", "Si", "Si", "Si", "Si", "Si", "Si", "Si", "Si", "Si", "Si", "Si", "Si", "Si", "Si", "Si", "Si", "Si", "Si", "Si", "Si", "Si", "Si", "Si", "Si", "Si", "Si", "Si", "Si", "Si", "Si", "Si", "Si", "Si", "Si", "Si", "Si", "Si", "Si", "Si", "Si", "Si", "Si", "Si", "Si", "Si", "Si", "Si", "Si", "Si", "Si", "Si", "Si", "Si", "Si", "Si", "Si", "Si", "Si", "Si", "Si", "Si", "Si", "Si", "Si", "Si", "Si", "Si", "Si", "Si", "Ga", "Si", "Si", "Sc", "Sc", "Ga", "Ga", "Ga", "Ga", "Ga", "Ga", "Ga", "Ga", "Ga", "Ga", "Ga", "Sc", "Sc", "Sc", "Sc", "Sc", "Sc", "Sc", "Ga", "Ga", "Ga", "Ga", "Ga", "Ga", "Ga", "Ga", "Ga", "Ga", "Ga", "Ga", "Ga", "Ga", "Ga", "Ga", "Sc", "Sc", "Sc", "Sc", "Ga", "Ga", "Ga", "Ga", "Ga", "Ga", "Ga", "Ga", "Ga", "Ga", "Ga", "Ga", "Sc", "Sc", "Sc", "Sc", "Ga", "Ga", "Ga", "Ga", "Ga", "Ga", "Ga", "Ga"], "cartesian_positions_angstrom": [[1.359, 9.351, -16.347], [-1.57, 9.352, -16.325], [-0.101, 6.895, -16.317], [8.575, 1.871, -16.213], [-1.564, 4.368, -16.17], [5.661, 6.773, -16.139], [-0.098, 1.864, -16.378], [4.219, 9.329, -16.132], [2.772, 1.879, -16.19], [-4.446, 9.322, -16.148], [1.345, 4.378, -16.13], [4.286, 4.289, -16.014], [7.035, 4.305, -16.045], [5.676, 1.774, -16.199], [2.771, 6.86, -16.189], [-2.973, 6.857, -16.169], [-0.09, 8.618, -14.134], [10.094, 0.983, -13.881], [1.259, 0.974, -13.92], [-0.104, 3.402, -13.906], [8.727, 3.502, -13.805], [5.673, 8.452, -13.811], [4.258, 5.864, -13.835], [7.291, 0.983, -13.862], [4.067, 0.982, -13.843], [7.093, 5.857, -13.815], [1.261, 6.109, -13.757], [-1.476, 6.117, -13.765], [2.752, 8.539, -13.728], [-2.931, 8.558, -13.739], [2.602, 3.51, -13.722], [5.693, 3.361, -13.324], [-0.012, 2.302, -11.521], [7.639, 2.184, -11.475], [3.776, 8.863, -11.443], [5.758, 5.584, -11.491], [-0.03, 8.828, -11.447], [1.906, 5.564, -11.412], [3.842, 2.184, -11.45], [-3.839, 8.851, -11.426], [-1.942, 5.549, -11.4], [-0.024, 0.037, -10.738], [-1.958, 3.318, -10.634], [3.837, 6.661, -10.591], [1.918, 3.335, -10.621], [1.852, 9.965, -10.596], [-0.021, 6.649, -10.542], [-1.912, 9.96, -10.586], [7.674, 6.653, -10.573], [5.753, 3.341, -10.561], [5.756, 9.989, -8.32], [9.593, 3.318, -8.261], [3.838, 6.663, -8.235], [1.925, 9.996, -8.248], [1.92, 3.324, -8.25], [-0.008, 6.642, -8.21], [-1.947, 9.997, -8.24], [7.683, 6.659, -8.224], [5.756, 3.334, -8.211], [9.616, 1.102, -7.47], [5.76, 7.781, -7.467], [1.9, 1.101, -7.471], [-0.015, 4.425, -7.463], [1.913, 7.775, -7.456], [5.761, 1.096, -7.464], [7.689, 4.442, -7.455], [-1.928, 7.774, -7.454], [3.829, 4.448, -7.456], [7.693, 4.442, -5.104], [5.77, 7.773, -5.104], [9.616, 1.11, -5.104], [0.0, 4.442, -5.104], [-1.923, 7.773, -5.104], [1.923, 1.11, -5.104], [3.846, 4.442, -5.104], [1.923, 7.773, -5.104], [5.77, 1.11, -5.104], [-1.923, 5.552, -4.318], [-3.846, 8.883, -4.318], [0.0, 2.221, -4.318], [1.923, 5.552, -4.318], [0.0, 8.883, -4.318], [3.846, 2.221, -4.318], [5.77, 5.552, -4.318], [3.846, 8.883, -4.318], [7.693, 2.221, -4.318], [-1.923, 5.552, -1.963], [-3.846, 8.883, -1.963], [0.0, 2.221, -1.963], [1.923, 5.552, -1.963], [0.0, 8.883, -1.963], [3.846, 2.221, -1.963], [5.77, 5.552, -1.963], [3.846, 8.883, -1.963], [7.693, 2.221, -1.963], [0.0, 6.662, -1.178], [-1.923, 9.993, -1.178], [1.923, 3.331, -1.178], [3.846, 6.662, -1.178], [1.923, 9.993, -1.178], [5.77, 3.331, -1.178], [-3.846, 6.662, -1.178], [0.0, 0.0, -1.178], [-1.923, 3.331, -1.178], [0.0, 6.662, 1.178], [-1.923, 9.993, 1.178], [1.923, 3.331, 1.178], [3.846, 6.662, 1.178], [1.923, 9.993, 1.178], [5.77, 3.331, 1.178], [-3.846, 6.662, 1.178], [5.77, 9.993, 1.178], [-1.923, 3.331, 1.178], [1.923, 7.773, 1.963], [5.77, 1.11, 1.963], [3.846, 4.442, 1.963], [5.77, 7.773, 1.963], [9.616, 1.11, 1.963], [7.693, 4.442, 1.963], [-1.923, 7.773, 1.963], [1.923, 1.11, 1.963], [0.0, 4.442, 1.963], [1.923, 7.773, 4.318], [5.77, 1.11, 4.318], [3.846, 4.442, 4.318], [5.77, 7.773, 4.318], [9.616, 1.11, 4.318], [7.693, 4.442, 4.318], [-1.923, 7.773, 4.318], [1.923, 1.11, 4.318], [0.0, 4.442, 4.318], [3.846, 8.883, 5.104], [7.693, 2.221, 5.104], [5.77, 5.552, 5.104], [-3.846, 8.883, 5.104], [0.0, 2.221, 5.104], [-1.923, 5.552, 5.104], [0.0, 8.883, 5.104], [3.846, 2.221, 5.104], [1.923, 5.552, 5.104], [3.86, 8.872, 7.45], [7.693, 2.237, 7.46], [-0.016, 8.868, 7.459], [3.846, 2.218, 7.461], [-3.854, 8.887, 7.464], [5.76, 5.551, 7.464], [-1.924, 5.548, 7.46], [-0.011, 2.233, 7.473], [1.905, 5.55, 7.473], [1.923, 9.989, 8.156], [-3.843, 6.656, 8.233], [1.928, 3.325, 8.255], [-1.932, 9.996, 8.256], [5.759, 3.333, 8.26], [3.829, 6.65, 8.244], [-0.002, 0.016, 8.245], [-1.932, 3.348, 8.285], [-0.022, 6.654, 8.286], [1.935, 9.981, 10.473], [7.637, 6.69, 10.583], [2.009, 3.277, 10.63], [3.832, 6.668, 10.599], [5.753, 9.997, 10.601], [3.837, 0.048, 10.635], [5.717, 3.308, 10.64], [9.576, 3.342, 10.673], [-0.033, 6.682, 10.674], [1.905, 7.824, 11.371], [9.557, 1.094, 11.372], [5.841, 1.062, 11.409], [-1.988, 7.845, 11.424], [7.594, 4.455, 11.427], [5.74, 7.786, 11.458], [0.108, 4.372, 11.485], [3.839, 4.456, 11.528], [1.906, 1.102, 11.526], [-1.965, 5.574, 12.87], [2.122, 3.207, 13.672], [2.228, 8.132, 13.781], [9.464, 0.663, 13.783], [6.393, 0.749, 13.814], [3.571, 5.73, 13.827], [0.666, 0.69, 13.826], [3.565, 0.731, 13.855], [4.994, 3.196, 13.858], [6.6, 5.687, 13.878], [-3.548, 8.096, 13.875], [-0.79, 3.175, 13.897], [0.699, 5.754, 13.894], [-0.678, 8.28, 13.968], [7.878, 3.102, 13.974], [5.118, 8.142, 14.082], [2.174, 9.848, 16.119], [5.073, 4.878, 16.255], [-3.616, 9.826, 16.265], [-0.741, 4.86, 16.304], [2.149, 4.859, 16.137], [0.71, 2.364, 16.139], [7.978, 4.864, 16.142], [-2.159, 7.302, 16.125], [3.564, 2.382, 16.174], [9.371, 2.357, 16.233], [0.731, 7.349, 16.217], [-0.736, 9.884, 16.25], [6.452, 2.352, 16.246], [5.064, 9.851, 16.306], [3.604, 7.332, 16.296], [6.481, 7.359, 16.329], [2.168, 1.533, 18.574], [-0.706, 6.518, 18.587], [7.938, 1.523, 18.568], [5.045, 6.508, 18.604], [-0.704, 1.54, 18.577], [-3.576, 6.516, 18.53], [5.031, 1.531, 18.584], [2.15, 6.494, 18.574], [-2.149, 9.009, 18.57], [0.73, 4.017, 18.582], [3.6, 9.021, 18.591], [6.507, 4.018, 18.581], [-5.04, 9.027, 18.614], [-2.149, 4.015, 18.613], [0.744, 9.028, 18.558], [3.618, 4.022, 18.572], [-0.703, 3.166, 20.968], [-3.598, 8.173, 20.898], [5.046, 3.176, 20.966], [2.183, 8.151, 20.905], [7.942, 3.168, 20.975], [5.026, 8.182, 20.935], [2.172, 3.186, 20.946], [-0.668, 8.193, 20.912], [0.723, 0.7, 20.975], [-2.147, 5.682, 20.894], [6.511, 0.693, 20.871], [3.615, 5.666, 20.95], [9.381, 0.693, 20.882], [6.502, 5.686, 20.89], [3.62, 0.697, 20.969], [0.73, 5.662, 20.948]]}}], "notes_on_the_results": {"notes": ["the search could add or remove atoms at the chemical potentials given, as if from a reservoir, and the interface energy includes what that gained; had the two crystals been their only source, with pure elements left over, the same cells would give 1.01 J/m², or less if those elements reacted in turn"]}, "run_times": ["structure search with the learned potential PET-MAD, 3 runs (183 to 240 atoms): 894 to 1,289 s each on 16 vCPUs (AMD EPYC).", "r²SCAN relaxation in our DFT code, 3 runs (183 to 240 atoms): 110 to 581 s each on 16 vCPUs (AMD EPYC, Intel Xeon).", "r²SCAN single point in our DFT code (185 atoms): 324 s on 60 vCPUs (AMD EPYC).", "r²SCAN single point in our DFT code (183 atoms): 258 s on 16 vCPUs (AMD EPYC).", "r²SCAN single point in our DFT code (240 atoms): 206 s on 60 vCPUs (AMD EPYC)."]}